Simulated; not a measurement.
{"material": "amorphous SiO₂/largely crystalline HfO₂ with an oxide layer of 50% Pb and 50% Ti", "family": "dipole layers between amorphous silica and largely crystalline hafnia", "design": {"dopant": "Ti", "codopant": "Pb", "share": 50}, "added_cations_1e14_per_cm2": {"Pb": 3.63, "Ti": 3.63}, "method": "Learned potentials made this structure. NEP89 quenched the two films, and PET-MAD relaxed them, and then, with every mass set to 25 u, melted the middle of the stack at 5000 K, held it at 3200 K for 4.5 ps, cooled it to 1400 K in 9 ps and then to 100 K, and relaxed it. r²SCAN at 500 eV (PAW, Γ point, dipole correction) then relaxed it for up to 12 steps, towards 0.12 eV/Å. Atoms tagged 0 stayed where the potentials put them, and those tagged 2 moved as one body. The undoped stacks' and crystalline oxides' values were calculated beforehand in the DFT code, with the same PAW files. A threshold shift is the vacuum step of a blank, which is the same stack with a layer of HfO₂, less this stack's.", "check_against_measurements": "This method missed its check: for six elements, differences between mean shifts were 0.32 V off, where 0.25 was allowed and predicting no change gives 0.44. That supports a large change's direction, and not its size. The other quantities are unchecked. No measured shift was compared for Pb. Measured with Ti alone, in other stacks: about +0.25 V for 1 nm of its oxide (Maeng et al., Applied Physics Letters 96, 082905, 2010).", "limits": "There is no silicon channel, gate metal or fixed charge, and the layer was put at the interface by hand. The potentials have no explicit long-range electrostatics. PET-MAD's energies favour large dipoles more than r²SCAN's do, so it probably exaggerates differences between layers. The slab's free faces can set its gap. The melt's height is fixed by an assumed volume for each oxide, which the added thickness mostly repeats.", "note": "This is one small glass. Its step scatters from glass to glass by 0.6 to 1.2 V, depending on the layer, so only the mean of many is a prediction. A state's shares are as the DFT code divides it among the atoms, and another division would give other shares.", "zero_of_the_shifts": "The blank only adds HfO₂ to HfO₂, which should shift nothing, yet its vacuum step lies 0.26 ± 0.05 V from that of the stack with no layer, for an unknown cause. So the zero of these shifts is unsure by about that much, and those from the blank were mostly more negative than the measured ones.", "threshold_shift_of_all_cells_V": {"mean": -0.456, "standard_error": 0.061, "cells": 127, "mean_from_the_stack_with_no_layer": -0.196}, "r2SCAN": {"vacuum_step_hafnia_less_silica_eV": -0.412, "slab_gap_eV": 2.83, "highest_filled_state_shares": {"O": 0.95, "Si": 0.0, "Hf": 0.05, "Ti": 0.0, "Pb": 0.0}, "lowest_empty_state_shares": {"O": 0.2, "Si": 0.01, "Hf": 0.0, "Ti": 0.77, "Pb": 0.02}, "threshold_shift_V": -1.18, "largest_force_left_eV_per_angstrom": 0.09, "dopants": {"Pb": {"effective_coordination_number": 3.77, "oxygen_bond_angstrom": 2.392, "share_of_its_oxygens_on_Si": 0.21, "share_of_its_oxygens_on_Hf": 0.86}, "Ti": {"effective_coordination_number": 4.45, "oxygen_bond_angstrom": 1.865, "share_of_its_oxygens_on_Si": 0.25, "share_of_its_oxygens_on_Hf": 0.62}}, "Si_O_Si_bridges": 44, "oxygens_on_one_Si": 8, "O_O_bonds": 0}, "structure_from_the_learned_potentials": {"cell_angstrom": [10.5, 10.5, 29.0], "elements": "O O O Si O Si O Si O O O Si Si O Si O Si O O Si O O O Si Si O O O Si Si O Si O Si O Si O Si O Si O O Si O Si O O O O Si O O O O O O O O O O Si O Si O Si O O O O O Si O O O O O Hf O Hf Hf Hf Hf O O O O Hf O O Hf O O Hf O O Hf O O Hf O O O Hf O O O O Hf O Hf Hf O O O Hf O Hf O Hf O Hf O O Hf O O O O O O O O O O Hf Hf O Hf O Hf O O Hf O Ti O Pb O O O O Pb Ti O Ti Pb O O O O Pb Ti O O", "tags": "00010110010111000001011011011100011010101001101101001010110000110101000111112111221121212222221222112111212122122211121211122221211211212212211211111111111111111111", "positions_angstrom": [[5.747, 2.725, 7.585], [1.735, 3.892, 5.616], [0.318, 4.396, 7.763], [6.35, 2.987, 9.072], [6.294, 5.914, 7.445], [5.754, 3.953, 11.74], [1.975, 3.709, 9.839], [0.259, 4.372, 6.135], [9.318, 0.576, 5.355], [10.326, 4.945, 13.47], [5.131, 6.697, 5.349], [9.942, 7.966, 11.366], [0.921, 4.796, 9.253], [9.537, 4.491, 16.09], [8.843, 1.992, 6.015], [10.344, 5.91, 5.732], [7.461, 5.685, 8.547], [9.013, 8.357, 5.994], [1.593, 8.544, 7.719], [5.508, 9.139, 11.664], [6.5, 4.325, 5.394], [5.256, 8.946, 10.076], [0.554, 7.192, 12.261], [5.953, 2.95, 5.996], [1.486, 7.818, 9.141], [6.303, 7.772, 12.102], [3.918, 0.04, 8.581], [10.424, 5.065, 10.594], [10.299, 5.438, 15.039], [4.081, 8.937, 8.968], [9.634, 3.344, 5.525], [9.035, 6.769, 6.196], [1.346, 0.962, 8.387], [0.499, 5.54, 12.09], [6.786, 5.174, 12.0], [6.416, 5.857, 5.816], [0.09, 8.159, 9.893], [2.049, 9.017, 6.236], [6.935, 1.702, 9.89], [10.226, 0.905, 8.418], [6.973, 6.555, 9.798], [4.352, 7.884, 7.688], [3.193, 3.701, 6.344], [1.637, 6.229, 8.99], [7.17, 6.618, 11.385], [0.735, 9.336, 5.379], [2.806, 8.419, 9.867], [6.397, 2.587, 12.311], [9.304, 1.963, 7.584], [7.099, 1.372, 11.498], [8.743, 6.346, 7.769], [9.842, 10.011, 7.691], [8.958, 5.777, 19.18], [4.4, 3.028, 5.431], [9.68, 6.96, 15.048], [3.531, 5.275, 6.825], [5.332, 3.716, 10.156], [4.362, 4.271, 12.469], [7.236, 1.981, 5.68], [2.794, 10.474, 6.344], [9.833, 9.723, 6.091], [7.792, 6.409, 5.241], [9.85, 0.43, 11.533], [8.619, 1.343, 12.066], [3.943, 6.858, 6.452], [9.876, 0.843, 9.976], [7.516, 4.09, 8.864], [8.717, 6.939, 11.612], [2.828, 7.73, 5.638], [3.059, 2.506, 7.466], [2.815, 0.906, 7.696], [6.44, 10.447, 11.848], [2.012, 7.881, 20.119], [0.107, 2.626, 17.892], [9.316, 2.939, 20.042], [6.268, 6.017, 17.657], [0.476, 5.608, 23.328], [5.771, 2.805, 20.09], [2.555, 4.735, 17.388], [0.42, 1.567, 19.605], [2.227, 8.272, 22.224], [7.474, 5.609, 23.328], [9.213, 0.357, 19.912], [9.188, 8.14, 20.001], [7.476, 6.861, 21.745], [7.914, 0.567, 17.759], [9.225, 8.272, 22.227], [4.737, 8.64, 17.503], [7.473, 4.137, 21.941], [5.722, 3.021, 22.231], [0.474, 9.387, 21.941], [9.223, 4.461, 23.756], [7.476, 0.356, 23.334], [7.473, 1.61, 21.753], [9.746, 9.418, 16.116], [0.475, 0.355, 23.335], [5.729, 9.709, 23.756], [2.225, 4.459, 23.758], [4.075, 1.564, 19.494], [2.245, 2.401, 20.0], [7.478, 9.39, 21.937], [2.416, 2.999, 16.387], [7.586, 1.628, 19.581], [0.899, 5.133, 18.565], [5.72, 1.653, 23.707], [2.399, 8.682, 15.347], [2.223, 6.901, 23.696], [0.342, 6.782, 19.616], [5.725, 6.904, 23.698], [3.974, 5.608, 23.327], [6.041, 10.23, 17.6], [3.971, 4.135, 21.938], [9.223, 9.707, 23.759], [9.226, 1.651, 23.707], [0.673, 8.007, 16.022], [3.352, 10.235, 19.366], [4.204, 9.402, 14.75], [2.222, 1.649, 23.709], [9.35, 4.134, 18.103], [5.722, 4.463, 23.753], [3.818, 8.331, 19.356], [1.293, 5.856, 15.669], [0.624, 0.145, 18.17], [2.223, 3.018, 22.233], [0.474, 6.86, 21.743], [3.975, 6.861, 21.743], [2.227, 9.706, 23.754], [3.988, 5.296, 15.953], [9.227, 6.902, 23.7], [5.98, 0.38, 19.542], [5.703, 8.149, 20.08], [0.474, 1.608, 21.751], [4.099, 3.88, 18.404], [4.695, 1.292, 17.514], [9.223, 3.02, 22.232], [7.31, 7.032, 19.47], [3.972, 1.609, 21.751], [5.728, 8.272, 22.224], [6.124, 5.46, 20.076], [3.977, 0.356, 23.334], [3.979, 9.388, 21.94], [5.108, 7.558, 15.116], [9.358, 9.572, 18.322], [0.475, 4.135, 21.941], [2.83, 3.507, 11.485], [0.764, 0.489, 12.287], [7.805, 8.424, 15.318], [1.899, 2.825, 12.952], [5.842, 10.243, 15.539], [9.366, 9.392, 11.808], [7.447, 3.363, 18.22], [4.473, 2.46, 15.62], [2.424, 1.134, 12.774], [4.288, 9.244, 12.732], [5.856, 4.308, 18.837], [0.773, 1.439, 16.147], [0.287, 7.885, 17.939], [3.254, 0.743, 14.414], [3.438, 1.704, 11.416], [3.387, 6.632, 18.067], [3.437, 6.132, 13.864], [4.828, 6.766, 16.809], [7.565, 8.467, 17.829], [2.062, 5.186, 12.064]]}, "structure_after_r2SCAN": {"cell_angstrom": [10.5, 10.5, 29.0], "elements": "O O O Si O Si O Si O O O Si Si O Si O Si O O Si O O O Si Si O O O Si Si O Si O Si O Si O Si O Si O O Si O Si O O O O Si O O O O O O O O O O Si O Si O Si O O O O O Si O O O O O Hf O Hf Hf Hf Hf O O O O Hf O O Hf O O Hf O O Hf O O Hf O O O Hf O O O O Hf O Hf Hf O O O Hf O Hf O Hf O Hf O O Hf O O O O O O O O O O Hf Hf O Hf O Hf O O Hf O Ti O Pb O O O O Pb Ti O Ti Pb O O O O Pb Ti O O", "tags": "00010110010111000001011011011100011010101001101101001010110000110101000111112111221121212222221222112111212122122211121211122221211211212212211211111111111111111111", "positions_angstrom": [[5.747, 2.725, 7.585], [1.735, 3.892, 5.616], [0.318, 4.396, 7.763], [6.363, 2.984, 9.068], [6.294, 5.914, 7.445], [5.739, 3.97, 11.713], [2.007, 3.708, 9.741], [0.259, 4.372, 6.135], [9.318, 0.576, 5.355], [10.157, 4.946, 13.228], [5.131, 6.697, 5.349], [9.914, 7.959, 11.3], [0.95, 4.801, 9.206], [9.238, 4.804, 15.727], [8.843, 1.992, 6.015], [10.344, 5.91, 5.732], [7.461, 5.685, 8.547], [9.013, 8.357, 5.994], [1.593, 8.544, 7.719], [5.5, 9.233, 11.598], [6.5, 4.325, 5.394], [5.297, 8.994, 10.012], [0.575, 7.162, 12.11], [5.953, 2.95, 5.996], [1.492, 7.828, 9.142], [6.248, 7.831, 12.039], [3.918, 0.04, 8.581], [10.388, 5.045, 10.464], [10.086, 5.669, 14.7], [4.088, 8.943, 8.954], [9.634, 3.344, 5.525], [9.035, 6.769, 6.196], [1.346, 0.962, 8.387], [0.463, 5.506, 11.943], [6.72, 5.23, 11.989], [6.416, 5.857, 5.816], [0.072, 8.189, 9.835], [2.049, 9.017, 6.236], [6.982, 1.715, 9.88], [10.226, 0.905, 8.418], [6.93, 6.564, 9.769], [4.352, 7.884, 7.688], [3.193, 3.701, 6.344], [1.664, 6.243, 8.983], [7.122, 6.658, 11.355], [0.735, 9.336, 5.379], [2.82, 8.42, 9.869], [6.443, 2.63, 12.281], [9.304, 1.963, 7.584], [7.16, 1.408, 11.493], [8.743, 6.346, 7.769], [9.842, 10.011, 7.691], [8.834, 6.126, 18.729], [4.4, 3.028, 5.431], [9.519, 7.196, 14.534], [3.531, 5.275, 6.825], [5.345, 3.725, 10.124], [4.321, 4.257, 12.393], [7.236, 1.981, 5.68], [2.794, 10.474, 6.344], [9.833, 9.723, 6.091], [7.792, 6.409, 5.241], [9.864, 0.392, 11.503], [8.681, 1.35, 12.083], [3.943, 6.858, 6.452], [9.842, 0.834, 9.958], [7.516, 4.09, 8.864], [8.682, 6.947, 11.54], [2.828, 7.73, 5.638], [3.059, 2.506, 7.466], [2.815, 0.906, 7.696], [6.521, 10.468, 11.813], [1.874, 8.253, 19.561], [0.001, 2.966, 17.371], [9.21, 3.267, 19.521], [6.181, 6.312, 17.14], [0.352, 5.973, 22.77], [5.638, 3.146, 19.552], [2.38, 5.05, 16.879], [0.329, 1.882, 19.05], [2.103, 8.637, 21.666], [7.351, 5.973, 22.77], [9.118, 0.693, 19.365], [9.07, 8.504, 19.454], [7.352, 7.226, 21.187], [7.807, 0.902, 17.246], [9.101, 8.636, 21.669], [4.475, 9.006, 16.822], [7.35, 4.502, 21.383], [5.598, 3.386, 21.672], [0.35, 9.752, 21.383], [9.1, 4.825, 23.198], [7.353, 0.721, 22.776], [7.349, 1.975, 21.195], [9.657, 9.747, 15.554], [0.351, 0.72, 22.777], [5.606, 10.074, 23.198], [2.101, 4.823, 23.2], [3.965, 1.899, 18.948], [2.139, 2.75, 19.427], [7.354, 9.754, 21.379], [2.287, 3.316, 15.895], [7.48, 1.962, 19.059], [0.773, 5.456, 18.11], [5.596, 2.018, 23.149], [2.303, 8.735, 14.833], [2.099, 7.266, 23.138], [0.204, 7.134, 19.093], [5.601, 7.268, 23.14], [3.85, 5.973, 22.768], [6.003, 10.478, 17.187], [3.848, 4.5, 21.38], [9.099, 10.072, 23.201], [9.103, 2.016, 23.149], [0.498, 8.264, 15.475], [3.245, 10.565, 18.795], [4.153, 9.614, 14.686], [2.098, 2.013, 23.151], [9.228, 4.455, 17.709], [5.598, 4.828, 23.194], [3.652, 8.653, 18.784], [1.079, 6.068, 15.316], [0.521, 0.468, 17.612], [2.099, 3.383, 21.675], [0.351, 7.225, 21.185], [3.851, 7.226, 21.185], [2.104, 10.071, 23.196], [3.812, 5.636, 15.406], [9.104, 7.266, 23.142], [5.887, 0.721, 19.069], [5.56, 8.518, 19.457], [0.351, 1.973, 21.193], [4.01, 4.171, 17.803], [4.621, 1.544, 17.006], [9.099, 3.385, 21.674], [7.185, 7.362, 18.941], [3.848, 1.974, 21.193], [5.604, 8.637, 21.666], [5.98, 5.809, 19.548], [3.853, 0.72, 22.776], [3.856, 9.753, 21.382], [5.134, 7.797, 14.65], [9.261, 9.907, 17.774], [0.351, 4.5, 21.383], [2.84, 3.46, 11.386], [0.832, 0.328, 12.134], [7.681, 8.886, 14.646], [1.832, 2.672, 12.684], [5.908, 10.511, 15.122], [9.329, 9.371, 11.786], [7.328, 3.682, 17.738], [4.387, 2.816, 15.21], [2.519, 1.006, 12.526], [4.219, 9.47, 12.559], [5.74, 4.629, 18.316], [0.609, 1.809, 15.58], [0.152, 8.196, 17.392], [3.207, 0.905, 14.237], [3.551, 1.708, 11.235], [3.302, 6.917, 17.569], [3.425, 6.546, 13.331], [4.732, 7.002, 16.298], [7.428, 8.8, 17.31], [2.009, 5.116, 11.993]]}, "run_times": ["melt and quench of 2 cells with the learned potential PET-MAD, 64 runs (164 atoms): 3,334 to 6,077 s each on 4 vCPUs (AMD EPYC).", "r²SCAN relaxation, 127 runs (164 atoms): 115 to 1,108 s each on 16 vCPUs (AMD EPYC, Intel Xeon).", "HSE06 single point, 4 runs (164 atoms): 477 to 693 s each on 16 vCPUs (AMD EPYC)."]}